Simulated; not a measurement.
{"formula": "Na2CdBr2Cl2", "space_group": "Cmmm", "property": "spin–orbit splittings at the band edges", "method": {"name": "r²SCAN with spin–orbit coupling", "program": "dft", "known_error": "In our tests on 11 semiconductors with no atom heavier than tellurium, r²SCAN's split-off energies were typically 5% under the measured ones (in Carrier and Wei, arXiv:cond-mat/0403409), while its gaps are usually too narrow, and its spin splittings have had only one test against measurement (Sakano et al., arXiv:1205.3005)."}, "notes": ["The bands, and so the gap, were made self-consistent with spin–orbit coupling, with no atom moved.", "The crystal has an inversion, which with time reversal keeps every level twofold, so no band's spins are split.", "Coordinates of k are in the reciprocal axes of the conventional cell.", "The remaining notes are on the crystal's structure and ground state.", "The gap of a halide in r²SCAN+rVV10 is typically 25 to 35% too narrow, by our tests."], "values": {"r²SCAN_gap_without_the_coupling_eV": 3.79, "r²SCAN_gap_with_the_coupling_eV": 3.76, "valence_top_at": "zone-boundary point k = (0, 1, 0.5)", "conduction_bottom_at": "Γ", "valence_spin_splitting_meV": 0, "valence_spin_splitting_coefficient_α_eV_Å": 0, "conduction_spin_splitting_meV": 0, "conduction_spin_splitting_coefficient_α_eV_Å": 0}, "structure": {"cell": {"a": 7.787, "b": 11.749, "c": 3.936}, "sites": [["Na", "4e", 0.25, 0.25, 0], ["Cd", "2c", 0.5, 0, 0.5], ["Br", "4g", 0.2498, 0, 0], ["Cl", "4j", 0, 0.2723, 0.5]], "relaxed_in": "r²SCAN+rVV10", "starting_structure": "a calculated one, made by putting other elements into a structure from the Materials Project or the Crystallography Open Database and relaxing it with the learned potential PET-OMat"}, "ground_state": {"method": "r²SCAN+rVV10", "program": "dft", "energy_above_hull_meV_per_atom": 10, "magnetic_order": "none"}, "notes_on_the_results": {"notes": ["Without the coupling, neither edge is a threefold level that lies clear of the other bands, so no split-off energy is given.", "The remaining notes are on the crystal's structure and ground state.", "The crystal's relaxation began in space group Pbam with 14 atoms in the primitive cell, and ended within 0.03 Å of the higher symmetry of space group Cmmm."]}, "run_times": {"this_property": ["r²SCAN single point, 2 runs (7 atoms): 7 s (54 k-points) and 11 s (224 k-points) on 4 vCPUs (Intel Xeon).", "r²SCAN single point with band energies, 3 runs (7 atoms, 54 k-points): from 9 s (bands at 23 k-points) to 13 s (bands at 82 k-points) on 4 vCPUs (Intel Xeon), summing to 31 s.", "r²SCAN+SOC single point with band energies (7 atoms, 54 k-points, with a search for the band edges over many further k-points): 6 s on 16 vCPUs (AMD EPYC).", "Together these used 4.9 vCPU-minutes."]}}